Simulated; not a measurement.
{"formula": "AgBr", "space_group": "Fm-3m", "property": "the elastic constants, and the bulk, shear and Young's moduli", "method": {"name": "small strains, starting from the crystal as relaxed in r²SCAN", "program": "our DFT code", "run_in": "r²SCAN", "as_run": ["Our DFT code strained the relaxed crystal, in r²SCAN."], "in_general": "The cell is strained slightly along each independent direction, its atoms are relaxed, and the elastic constants are read from the stresses, in the ground state's own method and magnetic order. The moduli are Hill's means for a dense polycrystal at 0 K. They say how a perfect crystal gives at first, and nothing of when it yields or breaks. Our DFT code, VASP or ABINIT gives the forces and stresses, and our own scripts fit the constants to them. Outside our DFT code they also relax the atoms, and they correct VASP's stress for its cutoff."}, "notes": ["Our DFT code strained the relaxed crystal, in r²SCAN."], "values": {"bulk_modulus_in_GPa": 45, "shear_modulus_in_GPa": 10, "Young's_modulus_in_GPa": 28}, "structure": {"cell": {"a": 5.785}, "sites": [["Ag", "4a", 0, 0, 0], ["Br", "4b", 0.5, 0.5, 0.5]], "relaxed_in": "r²SCAN", "starting_structure": "a measured one from the Crystallography Open Database"}, "notes_on_the_results": {"notes": ["Elastic constants in GPa (atoms relaxed under strains of about 1%): C₁₁ = 66.3, C₁₂ = 35.0, C₄₄ = 7.5.", "A polycrystal, by Hill's mean: bulk modulus 45.4 GPa, shear modulus 10.1 GPa, Young's modulus 28.2 GPa, Poisson's ratio 0.40."]}, "run_times": {"this_calculation": ["Our DFT code, r²SCAN relaxation in a fixed cell for the elastic constants, 2 runs (2 atoms, 7×7×7 k-mesh, 1 step): 3 to 4 s each on 4 vCPUs (Intel Xeon)."]}}